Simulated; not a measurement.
{"formula": "RbBa2CrBr8", "space_group": "P2/m", "property": "effective masses", "method": {"name": "r²SCAN+U+rVV10 without spin–orbit coupling or phonons, as the bare bands' conductivity masses, averaged over each edge's carriers at 300 K", "program": "The DFT code and BoltzTraP2 26.3.1"}, "notes": ["A carrier's mass is the harmonic mean over directions.", "The distance to the next band is the least at one k-point, among the states within 0.1 eV of the edge.", "The moments are held in their order, which a real crystal may have lost at 300 K. Another order, even of nearly the same energy, can halve or double a heavy mass.", "Values are capped at 50 mₑ. A heavier mass is only rough, and the interpolation's noise can make it far too light.", "These masses can depend strongly on the U, and with the same U two codes differed by a quarter in one of our tests. Real carriers in such a crystal may hop as small polarons, which are left out.", "The remaining notes are on the crystal's structure and ground state.", "In our tests on five chlorides and bromides, the gap in r²SCAN with a U was up to 1.5 eV too narrow.", "r²SCAN+U+rVV10 can choose the wrong magnetic order, or give one to a crystal that really has none."], "caution": "Some of these results are doubtful; see the notes after them.", "values": {"electron_mass_mₑ": "over 50", "electron_masses_by_direction_mₑ": {"along c": 33, "along b": "over 50", "normal to the bc plane": "over 50"}, "electron_density_of_states_mass_mₑ": 12, "effective_density_of_conduction_states_at_300_K_per_cm3": 1.1e+21, "distance_to_the_next_conduction_band_of_its_spin_eV": 0.12, "hole_mass_mₑ": 2.6, "hole_masses_by_direction_mₑ": {"at 2° from a": 0.92, "at 2° from the normal to the ab plane": 25, "along b": "over 50"}, "hole_density_of_states_mass_mₑ": 5.7, "effective_density_of_valence_states_at_300_K_per_cm3": 3.4e+20, "distance_to_the_next_valence_band_of_its_spin_eV": 0.15}, "structure": {"cell": {"a": 7.246, "b": 6.939, "c": 9.085, "beta": 113.18}, "sites": [["Rb", "1a", 0, 0, 0], ["Ba", "2n", 0.4461, 0.5, 0.7232], ["Cr", "1g", 0.5, 0, 0.5], ["Br", "2m", 0.4505, 0, 0.7637], ["Br", "2n", 0.2036, 0.5, 0.9382], ["Br", "4o", 0.2299, 0.2487, 0.3866]], "relaxed_in": "r²SCAN+U+rVV10 (U = 1 eV on Cr)", "starting_structure": "a calculated one from the Alexandria database"}, "ground_state": {"method": "r²SCAN+U+rVV10", "program": "dft", "energy_above_hull_meV_per_atom": 62, "magnetic_order": "antiferromagnetic"}, "notes_on_the_results": {"notes": ["Electrons: 33.0 mₑ along c, 54 along b and 410 normal to the bc plane, with a harmonic mean of 58. Their density-of-states mass, with all bands and valleys, is 12.4 mₑ. At the edge's own wavevector, the next band of its spin lies 0.14 eV higher. Among the states within 0.1 eV of the edge, that vertical distance falls to about 0.12 eV.", "Holes: 0.92 mₑ at 2° from a, 24.7 at 2° from the normal to the ab plane and 59 along b, with a harmonic mean of 2.62. Their density-of-states mass, with all bands and valleys, is 5.67 mₑ. At the edge's own wavevector, the next band of its spin lies 0.29 eV lower. Among the states within 0.1 eV of the edge, that vertical distance falls to about 0.15 eV.", "The magnetic cell is twice as large as the crystal's primitive cell. That folds the bands, so the next band can be the same one, brought from another wavevector.", "The remaining notes are on the crystal's structure and ground state.", "The crystal's relaxation began in space group P-1 with 12 atoms in the primitive cell, and ended within 0.03 Å of the higher symmetry of space group P2/m."], "on_the_method": {"known_error": "We have no test on magnets or on bands as narrow as its electrons', whose masses depend strongly on the functional and the U, and whose real carriers often hop as small polarons."}}, "run_times": {"this_property": ["r²SCAN+U+rVV10 single point with band energies, 7 runs (24 atoms, 48 k-points, spin-polarised): from 36 s (bands at 1 k-point) to 6.2 min (bands at 289 k-points) on 16 vCPUs (Intel Xeon), summing to 21 min.", "BoltzTraP2, band interpolation and Boltzmann transport (24 atoms, 14 bands, 807 irreducible k-points): 26 s on 4 vCPUs (AMD EPYC).", "Together these used 5.7 vCPU-hours."]}}